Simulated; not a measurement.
{"formula": "MnRu6Si5", "space_group": "Cmmm", "property": "Bader charges", "method": {"name": "r²SCAN, with Bader's analysis of the density", "program": "our DFT code", "known_error": "In our tests on over 100 crystals, our DFT code's and VASP's mean charges of an element differed by 0.01 e in the median, and by about 0.3 e at most, in perchlorates, where our DFT code's match a calculation with all the electrons."}, "notes": ["Sites are numbered by element in the order of the structure's list, and are given only where an element's atoms differ by 0.05 e or more.", "A Bader charge is not an oxidation state: in a salt it's usually smaller, and in an alloy it also counts how the atoms share the space.", "Our own script averages the atoms' charges, and gives any maximum of the density on a bond between two like atoms of a non-metal or metalloid to those atoms.", "Electrons between the atoms, as in an electride, count as an atom's unless the density has a maximum there.", "The remaining notes are on the crystal's structure and ground state.", "r²SCAN can give a metal moments that are too large, or that the real one lacks, and can choose the wrong order."], "values": {"mean_charges_e": {"Mn": 0.84, "Ru": -0.78, "Si": 0.76}, "charges_of_unlike_sites_e": {"Si1": 0.74, "Si2": 0.65, "Si3": 0.88}, "mean_basin_volumes_Å3": {"Mn": 9.1, "Ru": 15.3, "Si": 9.8}}, "structure": {"cell": {"a": 4.127, "b": 12.423, "c": 5.845}, "sites": [["Mn", "2a", 0, 0, 0], ["Ru", "4l", 0, 0.5, 0.2602], ["Ru", "8n", 0, 0.17, 0.2533], ["Si", "2d", 0, 0, 0.5], ["Si", "4i", 0, 0.3377, 0], ["Si", "4j", 0, 0.3323, 0.5]], "relaxed_in": "r²SCAN", "starting_structure": "a calculated one from the Alexandria database"}, "ground_state": {"method": "r²SCAN", "program": "our DFT code", "energy_above_hull_meV_per_atom": 5, "magnetic_order": "antiferromagnetic"}, "run_times": {"this_property": ["Our DFT code, r²SCAN single point with Bader charges (24 atoms, 288 k-points, spin-polarised): 54 s on 16 vCPUs (AMD EPYC)."]}}